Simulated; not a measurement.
{"formula": "SrNb2O6", "space_group": "P-31m", "property": "core-level shift in X-ray photoemission", "of": {"line": "O 1s", "reference": "IrO₂, in space group 136"}, "method": {"name": "r²SCAN without spin–orbit coupling, with a core electron taken out of one atom in a supercell of 54 atoms, and the valence electrons relaxed (ΔSCF). Our own script subtracts the reference crystal's result", "program": "VASP 6.6.1, with our DFT code and pydefect 0.10.1 for a charged supercell's images", "known_error": "In our tests on 16 lines of oxides with a gap, 11 shifts were 0.4 to 1.5 eV above the measured ones, by 1.1 on average, and the others, which were Ti's and those of the narrow-gap Bi₂O₂Se, were up to 0.8 below them."}, "notes": ["The hole leaves the supercell charged. The screening part includes a correction of +0.52 eV for its periodic images, with the electrons' permittivity of 3.1 to 4.6 that our DFT code gives in r²SCAN.", "Counted from the valence band's top, as the known error's measurements of such crystals are too, a shift tells as much of that top as of the atom's charge. Counted from the Fermi level, as most spectra are, the line would lie higher by up to that top's real distance from the conduction band. The top is r²SCAN's, whose error differs between kinds of state, so a small shift between two crystals with unlike tops may be the functional's.", "A positive shift is a higher binding energy than the reference's. The initial-state part is from the level's depth in the ground state, and the screening part is positive where the hole is screened less well than in the reference. Satellites, vibrations and surfaces are left out.", "The level's depth is from the crystal's own cell, and the screening part from two runs of the supercell with the same settings, with the hole and without. There the hole's atom is a species of its own, and the others may have softer PAW files.", "The reference was calculated at its measured structure.", "The remaining notes are on the crystal's structure and ground state.", "In a wide-gap oxide of Ti, V, Nb, Ta, Mo or W, the gap in r²SCAN is typically 0 to 15% below the measured edge of absorption, by our tests."], "values": {"binding_energy_from_the_valence_band_top_eV": 527.53, "binding_energy_shift_eV": -2.47, "initial_state_part_eV": -3.82, "screening_part_eV": 1.35, "counted_from": "the valence band's top", "reference_counted_from": "the Fermi level"}, "structure": {"cell": {"a": 5.314, "c": 5.299}, "sites": [["Sr", "1a", 0, 0, 0], ["Nb", "2d", "1/3", "2/3", 0.5], ["O", "6k", 0.3817, 0, 0.293]], "relaxed_in": "r²SCAN", "starting_structure": "a calculated one from the Alexandria database"}, "ground_state": {"method": "r²SCAN", "program": "our DFT code", "energy_above_hull_meV_per_atom": 34, "magnetic_order": "none"}, "notes_on_the_results": {"notes": ["The remaining notes are on the crystal's structure and ground state.", "The crystal lies 34 meV per atom above another structure of this formula, a measured one (COD 1530911) in space group P2_1/c."]}, "run_times": {"this_property": ["Our DFT code, r²SCAN DFPT permittivity and Born charges with their ground state (9 atoms, 81 k-points, further k-points of its own for the field's response): 9 s on 4 vCPUs (AMD EPYC).", "pydefect, image-charge correction: 1 s on 4 vCPUs (AMD EPYC).", "Its runs, timed or not, include those on its reference."]}}